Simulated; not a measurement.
{"formula": "Ni4AgZn5", "space_group": "P4/mmm", "property": "orbital make-up of the electronic states", "method": {"name": "r²SCAN, with Löwdin's projections of the states", "program": "our DFT code", "known_error": "In our tests on 61 crystals, our DFT code and VASP agreed within 0.05 eV on a centre and 1 point on a share nine times in ten, but another choice of orbitals often changes a share by 10 to 60% of itself, and typically moves a centre by 0.1 eV, or by 0.3 for an early metal's d and 0.7 for a metal's p."}, "notes": ["Our DFT code projects the states on free atoms' orbitals, made orthogonal by Löwdin's method, and our own script averages over energy, so counts and shares are approximate.", "A shell's centre is the mean energy of the middle 80% of its filled states, over all its element's atoms, and its marks are the means around their 10% and 90% points. Its count includes its share of the bonds, so a formally empty shell has one too.", "In our tests against measurement (in arXiv:1505.05245 and arXiv:2007.11150), r²SCAN put the d states of Zn and Cd 1.6 to 3.2 eV too high.", "Energies are from the Fermi level, and states are counted down to −12 eV, or −17 for Zn 3d. A shell may have gaps between its marks, so its centre is a mean and needn't be a level. Weight in a distant band can pull a mark far out, and the centre too.", "Densities of states are of both spins, and are converged to about 5%, except beside narrow peaks and in dips. Those at the Fermi level are averaged over about 0.1 eV, so beside a steep edge they take in its tail."], "caution": "Some of these results are doubtful; see the notes after them.", "structure": {"cell": {"a": 2.723, "c": 16.671}, "sites": [["Ni", "2g", 0, 0, 0.218], ["Ni", "2g", 0, 0, 0.4062], ["Ag", "1a", 0, 0, 0], ["Zn", "1d", 0.5, 0.5, 0.5], ["Zn", "2h", 0.5, 0.5, 0.124], ["Zn", "2h", 0.5, 0.5, 0.3125]], "relaxed_in": "r²SCAN", "starting_structure": "a calculated one from the Alexandria database"}, "values": {"filled_shells": {"Ni 3d": {"electrons_per_atom": 9.1, "centre_eV": -1.85, "lower_mark_eV": -3.4, "upper_mark_eV": -1.0}, "Ag 4d": {"electrons_per_atom": 9.9, "centre_eV": -5.44, "lower_mark_eV": -7.0, "upper_mark_eV": -4.2}, "Zn 3d": {"electrons_per_atom": 10.0, "centre_eV": -7.54, "lower_mark_eV": -8.0, "upper_mark_eV": -6.8}}, "states_at_the_fermi_level_per_eV_per_atom": 0.32, "mean_states_per_eV_per_atom_in_ranges_from_the_fermi_level": {"−1.5 to 0 eV": 1.12, "−0.3 to 0 eV": 0.3, "0 to 0.3 eV": 0.38, "0 to 1.5 eV": 0.33}, "shares_at_the_fermi_level_percent": {"Ni 3d": 50, "Ag 4d": 1, "Zn 3d": 1, "the rest": 48}, "states_at_the_fermi_level_per_eV_per_atom_of_its_element": {"Ni 3d": 0.39, "Ag 4d": 0.046, "Zn 3d": 0.008}}, "ground_state": {"method": "r²SCAN", "program": "our DFT code", "energy_above_hull_meV_per_atom": 12, "magnetic_order": "none"}, "notes_on_the_results": {"notes": ["Within 1.5 eV of the Fermi level the density of states, per eV and atom and averaged over about 0.1 eV, is highest (2.88) at −1.25 eV. It stays above half of that from −1.63 to −1.02 eV, which reaches beyond those 1.5 eV. Within 1.5 eV of the Fermi level it is lowest (0.24) at the upper end of that range.", "The rest of the states lies in shells that aren't named, such as most elements' outer s, or in no orbital, as between the atoms. At the Fermi level it is so large that the named shells are a poor description. Most metals' empty p shells aren't projected on, so their neighbours' counts and shares take in part of that weight."]}, "run_times": {"this_property": ["Our DFT code, r²SCAN single point with density of states (10 atoms, 507 k-points, 2,304-point k-mesh for the density of states): 21 s on 16 vCPUs (AMD EPYC)."]}}